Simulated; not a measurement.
{"formula": "Bi7Sb", "space_group": "Cm", "property": "plasma frequency and Fermi velocity", "method": {"name": "r²SCAN+rVV10", "program": "The DFT code and BoltzTraP2 26.3.1", "known_error": "In our tests on 28 metals, its plasma frequencies missed the measured ones by 13% in the median and were mostly too high, most of all in the magnets Fe and FeSn, at 1.7 and 2.6 times the measured."}, "notes": ["BoltzTraP2 interpolated the bands from 13704 irreducible k-points. The sums over the Fermi surface are at 300 K, without spin–orbit coupling. The plasma frequency is Drude's, unscreened. All electrons are taken to have one mean free path λ, which isn't calculated. Correlations that make electrons heavier are left out."], "caution": "Some of these results are doubtful; see the notes after them.", "values": {"plasma_frequency_eV": 1.76, "rms_fermi_velocity_1e5_m_per_s": 7.3, "resistivity_times_mean_free_path_1e-16_ohm_m2": 121, "lowest_plasma_frequency_eV": 1.71, "highest_plasma_frequency_eV": 1.81, "resistivity_times_mean_free_path_along_best_axis_1e-16_ohm_m2": 118, "resistivity_times_mean_free_path_along_worst_axis_1e-16_ohm_m2": 128}, "structure": {"cell": {"a": 9.533, "b": 9, "c": 7.78, "beta": 122.85}, "sites": [["Bi", "2a", 0, 0, 0], ["Bi", "2a", 0.203, 0, 0.4687], ["Bi", "2a", 0.5054, 0, 0.0147], ["Bi", "4b", 0.0038, 0.2536, 0.5036], ["Bi", "4b", 0.2041, 0.2507, 0.9723], ["Sb", "2a", 0.6994, 0, 0.4712]], "relaxed_in": "r²SCAN+rVV10", "starting_structure": "a calculated one from the Open Quantum Materials Database"}, "ground_state": {"method": "r²SCAN+rVV10", "program": "dft", "energy_above_hull_meV_per_atom": 5, "magnetic_order": "none"}, "notes_on_the_results": {"notes": ["The plasma frequency is 1.81 eV along b, 1.76 at 11° from a and 1.71 at 11° from the normal to the ab plane, with a root mean square of 1.76. On their own k-mesh, these sums have 0.078 states per eV and atom at the Fermi level.", "The resistivity times λ is 128 × 10⁻¹⁶ Ω m² at 13° from c and 118 across that direction, with a harmonic mean of 121.", "These figures aren't quite converged: between the two densest k-meshes that were used, the lowest, the middle and the highest plasma frequency differ by 0.06, 0.06 and 0.11 eV, and their root mean square by 4%.", "The remaining notes are on the crystal's structure and ground state.", "Spin–orbit coupling takes the ground state's density of states at the Fermi level from 0.07 to 0.03 per eV per atom."]}, "run_times": {"this_property": ["r²SCAN+rVV10 single point with band energies, 19 runs (8 atoms, 180 k-points): from 14 s (bands at 88 k-points) to 1.9 min (bands at 1,957 k-points) on 16 vCPUs (AMD EPYC), summing to 20 min.", "BoltzTraP2, band interpolation and Boltzmann transport, 4 runs (8 atoms): from 5 s (5 bands, 88 irreducible k-points) to 19 s (6 bands, 1,664 irreducible k-points) on 4 vCPUs (AMD EPYC), summing to 37 s.", "BoltzTraP2, band interpolation and Boltzmann transport, 2 runs (8 atoms, 6 bands): 42 s (4,814 irreducible k-points) and 11 min (13,704 irreducible k-points) on 32 vCPUs.", "Together these used 12 vCPU-hours."]}}